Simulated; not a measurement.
{"formula": "SrCo2GeN", "space_group": "Cmcm", "property": "Bader charges", "method": {"name": "r²SCAN, with Bader's analysis of the density", "program": "our DFT code", "known_error": "In our tests on over 100 crystals, our DFT code's and VASP's mean charges of an element differed by 0.01 e in the median, and by about 0.3 e at most, in perchlorates, where our DFT code's match a calculation with all the electrons."}, "notes": ["A Bader charge is not an oxidation state: in a salt it's usually smaller, and in an alloy it also counts how the atoms share the space.", "Our own script averages the atoms' charges, and gives any maximum of the density on a bond between two like atoms of a non-metal or metalloid to those atoms.", "Electrons between the atoms, as in an electride, count as an atom's unless the density has a maximum there.", "The remaining notes are on the crystal's structure and ground state.", "r²SCAN can give a metal moments that are too large, or that the real one lacks, and can choose the wrong order.", "r²SCAN puts the magnetic metals Cr, Fe and Co too low in energy beside many of their compounds, so this crystal's energy above the hull may be too high."], "values": {"mean_charges_e": {"Sr": 1.4, "Co": 0.2, "Ge": -0.47, "N": -1.34}, "mean_basin_volumes_Å3": {"Sr": 15.8, "Co": 13.1, "Ge": 18.5, "N": 12.9}}, "structure": {"cell": {"a": 3.903, "b": 10.912, "c": 6.89}, "sites": [["Sr", "4c", 0, 0.449, 0.25], ["Co", "8f", 0, 0.1574, 0.0575], ["Ge", "4c", 0, 0.7279, 0.25], ["N", "4a", 0, 0, 0]], "relaxed_in": "r²SCAN", "starting_structure": "a calculated one from the Alexandria database"}, "ground_state": {"method": "r²SCAN", "program": "our DFT code", "energy_above_hull_meV_per_atom": 38, "magnetic_order": "antiferromagnetic"}, "run_times": {"this_property": ["Our DFT code, r²SCAN single point with Bader charges (20 atoms, 400 k-points, spin-polarised): 59 s on 16 vCPUs (AMD EPYC)."]}}